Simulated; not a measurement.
{"material": "amorphous Ca₀.₇Si₀.₃O₀.₉₅N₀.₂₄ on GaN", "family": "amorphous insulators on GaN and silicon carbide", "design": {"channel": "GaN", "host": "Ca", "guest": "Si", "share": 0.3, "nitrogen": 0.2}, "what": "one cell of amorphous Ca₀.₇Si₀.₃O₀.₉₅N₀.₂₄", "formula": "Ca37N12O51Si16", "method": "Quenched from the melt with the learned potential PET-MAD, which also gave the vibrations, and relaxed with its cell in r²SCAN (our DFT code). The gap with vibrations is from one snapshot, so its difference from the gap at rest is noisy. A gap is at Γ. It passes over one filled level for every 20 anions, and up to as many empty ones that are spread over fewer than ten atoms. The optical permittivity is from r²SCAN in VASP.", "check_against_measurements": {"summary": "Barriers for holes were compared with 18 photoemission values from three groups, mostly of simple oxides on GaN. A change of insulator within one group's values was 0.63 eV off, against 1.03 eV for predicting no change, but among the metal oxides alone it was hardly better than predicting no change. Barriers for electrons failed the same check (1.6 eV off, no better than no change), and oxynitrides, the interface's own dipole and the other properties are unchecked.", "properties": {"barrier for holes": {"bar": "missed, with an error in a change of 0.63 eV, where 0.5 was allowed and predicting no change gives 1.03", "least_change_taken_as_resolved": "0.65 eV"}}, "failed": {"barrier for electrons": "an error in a change of 1.63 eV, against a bar of 0.50 and 1.60 for predicting no change"}}, "known_limit": "Against 12 measured cases on GaN and SiC, ten of this method's conduction edges were within about 0.8 eV, as often high as low. MgO's was about 3 eV too low, and that of an oxide of Al and Ti 1.5 eV too high. So a change in the barrier for electrons between insulators was no better than predicting none.", "caveats": ["By our own rule, a cell is partly crystallised if its cations' strongest Bragg peak is over half a perfect crystal's. Glassy ones have 0.15 to 0.4 of it, and some lie between.", "The hybrid's gaps of these glasses can miss those of real films by about 2 eV either way. Silica's is 9.9 eV against a measured 8.9 (Afanas'ev and Stesmans, 2000), and MgO's barriers on GaN are 2.3 eV for holes and 0.1 for electrons, against a measured 1.2 and 2.8 (Supardan and colleagues, 2019)."], "quench_ps": 14.1, "partly_crystallised": false, "gap_ev": {"r2scan": 2.616, "hse06": 3.46, "dielectric_dependent_pbe0": 4.742, "dielectric_dependent_pbe0_with_vibrations": 4.573}, "cations": {"Ca": {"anions_around": 5.649, "median_bond_angstrom": 2.386}, "Si": {"anions_around": 4.0, "median_bond_angstrom": 1.671}}, "largest_force_left_ev_angstrom": 0.023, "structure_from_learned_potential": {"lattice_angstrom": [[12.05, 0.0, 0.0], [0.0, 12.05, 0.0], [0.0, 0.0, 12.05]], "sites_fractional": [["Ca", 0.7697, 0.5004, 0.6839], ["O", 0.2849, 0.8857, 0.9861], ["O", 0.8096, 0.2457, 0.9055], ["Si", 0.4764, 0.4402, 0.8094], ["O", 0.5177, 0.8885, 0.1538], ["O", 0.8223, 0.9478, 0.8545], ["Ca", 0.6801, 0.5564, 0.2807], ["Ca", 0.6714, 0.5839, 0.0138], ["O", 0.7529, 0.6854, 0.6767], ["Ca", 0.4759, 0.07, 0.1432], ["N", 0.4196, 0.3294, 0.7387], ["O", 0.7784, 0.2037, 0.1554], ["Ca", 0.9558, 0.47, 0.4205], ["Si", 0.2581, 0.8712, 0.8559], ["Si", 0.834, 0.7562, 0.1185], ["O", 0.9705, 0.3627, 0.9985], ["O", 0.3803, 0.6262, 0.0567], ["Si", 0.2387, 0.9638, 0.3442], ["Si", 0.5062, 0.2248, 0.6885], ["O", 0.556, 0.7077, 0.3663], ["Ca", 0.5731, 0.6691, 0.746], ["Ca", 0.8916, 0.3608, 0.1787], ["N", 0.5591, 0.22, 0.2261], ["O", 0.2721, 0.2644, 0.3356], ["Ca", 0.6353, 0.2749, 0.0211], ["Ca", 0.2936, 0.5735, 0.8973], ["O", 0.7198, 0.1606, 0.3731], ["N", 0.4545, 0.4393, 0.9495], ["O", 0.0107, 0.8157, 0.4364], ["O", 0.2971, 0.1639, 0.1408], ["O", 0.7177, 0.7036, 0.1667], ["O", 0.8649, 0.6808, 0.0112], ["Si", 0.8497, 0.9842, 0.7213], ["O", 0.2505, 0.8495, 0.2742], ["Ca", 0.4857, 0.4297, 0.5794], ["Ca", 0.4322, 0.8628, 0.449], ["O", 0.4794, 0.4934, 0.3926], ["O", 0.5458, 0.5018, 0.1493], ["O", 0.0306, 0.3424, 0.3097], ["Ca", 0.9252, 0.7142, 0.5878], ["Ca", 0.3341, 0.2885, 0.9879], ["O", 0.7611, 0.4212, 0.0236], ["Ca", 0.7454, 0.3055, 0.4827], ["O", 0.605, 0.4716, 0.775], ["N", 0.2482, 0.739, 0.816], ["O", 0.5097, 0.9507, 0.8614], ["Ca", 0.3447, 0.6981, 0.6473], ["Ca", 0.6186, 0.8732, 0.9954], ["O", 0.1053, 0.2331, 0.6351], ["O", 0.5942, 0.9465, 0.4337], ["Ca", 0.5369, 0.1259, 0.4408], ["Ca", 0.5521, 0.9807, 0.6823], ["Ca", 0.8076, 0.0293, 0.4661], ["Ca", 0.9996, 0.9718, 0.1901], ["O", 0.1313, 0.7116, 0.6277], ["Ca", 0.8171, 0.7589, 0.8358], ["N", 0.1505, 0.0647, 0.2958], ["O", 0.6203, 0.0767, 0.0018], ["Ca", 0.2625, 0.1702, 0.7311], ["Ca", 0.1762, 0.7293, 0.4204], ["Ca", 0.654, 0.8556, 0.2756], ["O", 0.7313, 0.3633, 0.3006], ["Ca", 0.3628, 0.7946, 0.1301], ["O", 0.4102, 0.5533, 0.7556], ["O", 0.13, 0.5517, 0.7967], ["Si", 0.9928, 0.6119, 0.2292], ["O", 0.1932, 0.2238, 0.8958], ["N", 0.9434, 0.7492, 0.2207], ["O", 0.9317, 0.5304, 0.5885], ["N", 0.889, 0.2852, 0.6025], ["N", 0.7393, 0.004, 0.6417], ["O", 0.5494, 0.6049, 0.5573], ["N", 0.1981, 0.9757, 0.7919], ["O", 0.08, 0.5916, 0.3344], ["O", 0.4871, 0.8139, 0.6244], ["Si", 0.5264, 0.0793, 0.899], ["Ca", 0.4452, 0.3595, 0.2721], ["O", 0.876, 0.4545, 0.8313], ["Si", 0.6936, 0.2329, 0.2596], ["Ca", 0.0901, 0.9396, 0.5954], ["Si", 0.1256, 0.6856, 0.762], ["O", 0.0612, 0.5609, 0.1249], ["O", 0.9888, 0.0895, 0.519], ["Si", 0.2658, 0.1478, 0.2686], ["Si", 0.4835, 0.62, 0.4389], ["O", 0.6472, 0.7202, 0.9022], ["O", 0.4152, 0.1241, 0.9626], ["O", 0.8819, 0.5379, 0.2592], ["O", 0.4303, 0.1261, 0.6244], ["O", 0.3349, 0.4262, 0.1348], ["O", 0.3555, 0.048, 0.324], ["O", 0.3583, 0.6724, 0.4584], ["O", 0.0155, 0.7289, 0.8279], ["Si", 0.9767, 0.1766, 0.6275], ["Ca", 0.9975, 0.5659, 0.9487], ["Ca", 0.0155, 0.1984, 0.9027], ["O", 0.0175, 0.0448, 0.018], ["N", 0.5955, 0.2733, 0.5859], ["Si", 0.905, 0.8066, 0.3526], ["N", 0.5737, 0.1626, 0.7978], ["Ca", 0.2221, 0.0653, 0.9922], ["O", 0.86, 0.9287, 0.3171], ["Ca", 0.8106, 0.0645, 0.0106], ["Ca", 0.0946, 0.2131, 0.4226], ["Ca", 0.0164, 0.9271, 0.8644], ["Ca", 0.6626, 0.7806, 0.5371], ["N", 0.943, 0.0963, 0.7415], ["O", 0.8072, 0.7413, 0.4189], ["O", 0.8095, 0.8864, 0.0903], ["O", 0.2397, 0.9222, 0.4727], ["Ca", 0.7488, 0.1971, 0.7259], ["Si", 0.4331, 0.5038, 0.075], ["O", 0.9328, 0.8805, 0.6829], ["Ca", 0.1693, 0.4362, 0.2333], ["Ca", 0.0222, 0.4141, 0.6938], ["Si", 0.8503, 0.3712, 0.9358]]}, "structure_after_r2scan": {"lattice_angstrom": [[11.724, -0.627, -0.1], [-0.627, 12.117, -0.201], [-0.1, -0.201, 12.128]], "sites_fractional": [["Ca", 0.7362, 0.4887, 0.6828], ["O", 0.2922, 0.9, 0.9925], ["O", 0.8179, 0.2352, 0.9016], ["Si", 0.4663, 0.4438, 0.8162], ["O", 0.5034, 0.8814, 0.1699], ["O", 0.8272, 0.9374, 0.8463], ["Ca", 0.6824, 0.5696, 0.2795], ["Ca", 0.6567, 0.5632, 0.9921], ["O", 0.7468, 0.6795, 0.6734], ["Ca", 0.4656, 0.0574, 0.1433], ["N", 0.4322, 0.3186, 0.7487], ["O", 0.7828, 0.2009, 0.1591], ["Ca", 0.9372, 0.4769, 0.3855], ["Si", 0.3006, 0.8943, 0.8543], ["Si", 0.8273, 0.7613, 0.1162], ["O", 0.9748, 0.3854, 0.9872], ["O", 0.3683, 0.6281, 0.0762], ["Si", 0.2347, 0.9589, 0.353], ["Si", 0.5261, 0.229, 0.696], ["O", 0.5534, 0.7, 0.3794], ["Ca", 0.5651, 0.671, 0.7433], ["Ca", 0.8977, 0.3643, 0.162], ["N", 0.5627, 0.2214, 0.2147], ["O", 0.287, 0.2537, 0.3552], ["Ca", 0.6419, 0.2428, 0.025], ["Ca", 0.2976, 0.5883, 0.899], ["O", 0.71, 0.1684, 0.3754], ["N", 0.4357, 0.4586, 0.9522], ["O", 0.0083, 0.819, 0.4428], ["O", 0.3002, 0.1617, 0.1528], ["O", 0.7034, 0.7101, 0.1608], ["O", 0.8599, 0.6862, 0.0105], ["Si", 0.8543, 0.9693, 0.7143], ["O", 0.2394, 0.8423, 0.2849], ["Ca", 0.467, 0.405, 0.5713], ["Ca", 0.4289, 0.8413, 0.4322], ["O", 0.4737, 0.4802, 0.3894], ["O", 0.5429, 0.5074, 0.15], ["O", 0.0426, 0.3613, 0.2974], ["Ca", 0.917, 0.7018, 0.5822], ["Ca", 0.3467, 0.2866, 0.0021], ["O", 0.7544, 0.408, 0.0091], ["Ca", 0.7754, 0.3138, 0.4918], ["O", 0.6003, 0.4956, 0.8053], ["N", 0.273, 0.7561, 0.8105], ["O", 0.4481, 0.9435, 0.8436], ["Ca", 0.3408, 0.6761, 0.6398], ["Ca", 0.6041, 0.8511, 0.0164], ["O", 0.0758, 0.282, 0.7197], ["O", 0.5896, 0.951, 0.4344], ["Ca", 0.5247, 0.1211, 0.4275], ["Ca", 0.5361, 0.9805, 0.6614], ["Ca", 0.795, 0.0444, 0.4676], ["Ca", 0.9844, 0.976, 0.1882], ["O", 0.1271, 0.7054, 0.6313], ["Ca", 0.8159, 0.7545, 0.8373], ["N", 0.1463, 0.0537, 0.3072], ["O", 0.6154, 0.0387, 0.984], ["Ca", 0.2598, 0.1757, 0.7349], ["Ca", 0.1685, 0.7335, 0.4351], ["Ca", 0.6481, 0.8525, 0.2813], ["O", 0.7558, 0.3663, 0.3063], ["Ca", 0.3287, 0.7936, 0.1321], ["O", 0.3944, 0.5368, 0.7512], ["O", 0.1271, 0.5684, 0.8018], ["Si", 0.9943, 0.6364, 0.2149], ["O", 0.2074, 0.2159, 0.9076], ["N", 0.9395, 0.7655, 0.2196], ["O", 0.8895, 0.4968, 0.5613], ["N", 0.9198, 0.2159, 0.5444], ["N", 0.7364, 0.9808, 0.6378], ["O", 0.5179, 0.5884, 0.5665], ["N", 0.2156, 0.9805, 0.7952], ["O", 0.0686, 0.6113, 0.3271], ["O", 0.4849, 0.8044, 0.612], ["Si", 0.5159, 0.0656, 0.8923], ["Ca", 0.4417, 0.3501, 0.261], ["O", 0.8655, 0.445, 0.8154], ["Si", 0.6989, 0.2372, 0.2617], ["Ca", 0.118, 0.9442, 0.612], ["Si", 0.1367, 0.702, 0.7687], ["O", 0.081, 0.608, 0.1172], ["O", 0.1241, 0.1285, 0.5807], ["Si", 0.2679, 0.1416, 0.2794], ["Si", 0.4712, 0.6048, 0.441], ["O", 0.6378, 0.7199, 0.9043], ["O", 0.4344, 0.1329, 0.9715], ["O", 0.8811, 0.5462, 0.2202], ["O", 0.4498, 0.1425, 0.6046], ["O", 0.3255, 0.4234, 0.1412], ["O", 0.3576, 0.0454, 0.3233], ["O", 0.3418, 0.649, 0.447], ["O", 0.0258, 0.7414, 0.8334], ["Si", 0.012, 0.1767, 0.6416], ["Ca", 0.9971, 0.5826, 0.9494], ["Ca", 0.0281, 0.2185, 0.8933], ["O", 0.0164, 0.0487, 0.0177], ["N", 0.6338, 0.301, 0.6209], ["Si", 0.9008, 0.8071, 0.3565], ["N", 0.5769, 0.1425, 0.7922], ["Ca", 0.2157, 0.0648, 0.9989], ["O", 0.8503, 0.9251, 0.3341], ["Ca", 0.818, 0.0536, 0.9936], ["Ca", 0.0862, 0.2198, 0.4145], ["Ca", 0.0298, 0.9338, 0.8601], ["Ca", 0.6677, 0.7911, 0.5428], ["N", 0.951, 0.0874, 0.7369], ["O", 0.8012, 0.7209, 0.4092], ["O", 0.8092, 0.8905, 0.0911], ["O", 0.252, 0.9199, 0.4789], ["Ca", 0.764, 0.1777, 0.7213], ["Si", 0.4225, 0.5107, 0.0828], ["O", 0.9357, 0.8717, 0.6753], ["Ca", 0.1759, 0.4827, 0.2293], ["Ca", 0.0137, 0.4413, 0.6891], ["Si", 0.8491, 0.369, 0.9241]]}, "run_times": ["r²SCAN and HSE06 on the channel's crystal in our DFT code (4 atoms): 11 s on 16 vCPUs (Intel Xeon).", "melt, quench and vibrations of the glass with PET-MAD, 6 runs (116 atoms): 1,782 to 2,125 s each on 4 vCPUs (AMD EPYC).", "r²SCAN relaxation of the glass in our DFT code, 6 runs (116 atoms): 128 to 1,029 s each on 16 vCPUs (AMD EPYC, Intel Xeon).", "levels of the glass in our DFT code, once with HSE06 and twice with dielectric-dependent PBE0, 6 runs (116 atoms): 261 to 667 s each on 16 vCPUs (AMD EPYC, Intel Xeon).", "melt and quench of the insulator on the channel with PET-MAD, 10 runs (300 atoms): 845 to 1,968 s each on 16 vCPUs (AMD EPYC, Intel Xeon).", "r²SCAN relaxation of the stack in our DFT code, 10 runs (390 atoms): 412 to 1,618 s each on 16 vCPUs (AMD EPYC, Intel Xeon)."]}